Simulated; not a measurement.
{"formula": "YPtIn", "space_group": "P-62m", "property": "Bader charges", "method": {"name": "r²SCAN, with Bader's analysis of the density", "program": "our DFT code", "known_error": "In our tests on over 100 crystals, our DFT code's and VASP's mean charges of an element differed by 0.01 e in the median, and by about 0.3 e at most, in perchlorates, where our DFT code's match a calculation with all the electrons."}, "notes": ["Sites are numbered by element in the order of the structure's list, and are given only where an element's atoms differ by 0.05 e or more.", "A Bader charge is not an oxidation state: in a salt it's usually smaller, and in an alloy it also counts how the atoms share the space.", "Our own script averages the atoms' charges, and gives any maximum of the density on a bond between two like atoms of a non-metal or metalloid to those atoms.", "Electrons between the atoms, as in an electride, count as an atom's unless the density has a maximum there.", "The values leave out spin–orbit coupling."], "caution": "The crystal's structure or ground state is in some doubt; see the notes after the results.", "values": {"mean_charges_e": {"Y": 1.74, "Pt": -1.82, "In": 0.08}, "charges_of_unlike_sites_e": {"Pt1": -1.62, "Pt2": -1.92}, "mean_basin_volumes_Å3": {"Y": 15.3, "Pt": 28.1, "In": 21.6}}, "structure": {"cell": {"a": 7.64, "c": 3.86}, "sites": [["Y", "3f", 0.4065, 0, 0], ["Pt", "1a", 0, 0, 0], ["Pt", "2d", "1/3", "2/3", 0.5], ["In", "3g", 0.7403, 0, 0.5]], "relaxed_in": "r²SCAN", "starting_structure": "a calculated one from the Materials Project"}, "ground_state": {"method": "r²SCAN", "program": "our DFT code", "energy_above_hull_meV_per_atom": 0, "magnetic_order": "none"}, "notes_on_the_results": {"notes": ["The remaining notes are on the crystal's structure and ground state.", "Learned potentials relaxed some other structures of this formula and put them higher, and DFT didn't calculate them, so one may still be lower."]}, "run_times": {"this_property": ["Our DFT code, r²SCAN single point with Bader charges (9 atoms, 637 k-points): 18 s on 4 vCPUs (AMD EPYC)."]}}